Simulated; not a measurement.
{"property": "core-level binding energies and their shifts (XPS)", "surface": "amorphous HfO₂ with 6.7 OH per nm²", "species": "tBuCOOH (pivalic acid), adsorbed whole. 1 of its O is bonded to 1 Hf of the surface. It donates 1 hydrogen bond.", "structure_from": "r²SCAN+rVV10 in our DFT code relaxed it, after a search with a learned potential. It's the lowest structure found in which the adsorbate stays whole, but the search also met a lower product of a reaction. In that functional it lies at -1.58 eV from the clean slab and the free adsorbate.", "series": ["Core levels after adsorption of the carboxylic acids, RCOOH, on amorphous HfO₂ with 6.7 OH per nm², changing the group R", "Core levels after adsorption of tBuCOOH on hydroxylated amorphous oxides, changing the oxide"], "slab": "The slab was cut from a glass that the learned potential PET-MAD-S 1.6 quenched from the melt, and that r²SCAN+rVV10 relaxed to zero stress. Its lower part is held, and carries three split water molecules. That potential placed the water, and annealed the slab, and r²SCAN+rVV10 then chose among several forms. Here its cell has 65 O, 28 Hf, 24 H and 5 C in all, on 1.19 nm², which makes 0.84 of the added species per nm². This is one patch of 1.2 nm² of one glass, whose sites differ from each other and from other patches'.", "definition": "A binding energy is the energy that takes one electron out of that atom's core shell, with the other electrons relaxed and the nuclei held, as in the main line of an X-ray photoelectron spectrum (XPS). It counts from the clean face's vacuum level, with the substrate's own lines held where they are on the clean face, as spectra are aligned in practice. A measured spectrum counts from the sample's Fermi level, and so lies several eV lower, so it's the distances between the lines here, the substrate's included, that compare with one. A shift is this line less the other, so that a positive one is a higher binding energy. Its initial-state part is the change in the depth of the shell's Kohn–Sham level without a hole, and its final-state part is the rest, which is negative where the hole is better screened. Satellites, multiplets and vibrations are left out.", "method": "Plane-wave PAW DFT in VASP 6.6.1, in r²SCAN, HSE06 and PBEsol, all on that one structure, with a cutoff of 450 eV, real-space projectors, Gaussian smearing of 0.05 eV, the Γ point, and the Coulomb kernel cut off across the vacuum. The PAW files are O, Hf_sv_GW, H and C. Each energy is the difference of two self-consistent total energies, with and without the hole (ΔSCF). The hole is spherical and has no spin, and the rest of the core is frozen. The runs have no spin. The electron leaves the slab. Our own classical correction turns the thin slab, with a hole in every cell, into a thick solid with one hole. It treats the hole as a charge in a layered dielectric (after Komsa and Pasquarello, Phys. Rev. Lett. 110, 095505, 2013), whose permittivity is the slab's own answer to a field in r²SCAN. With a hole the bands' fillings are held, with few or no empty bands, so VASP's warnings of too few bands and of their order are expected. The energy is minimised until a step gains under 3 meV, or for at most 16 steps (twice, if those still gain over 30), in PBEsol from the ground state's orbitals, and then in each other functional from the last one's. That aims at the state which grows out of the ground state, though where the hole pulls an empty level down, electrons can drift into it. Charges are Bader's, from critic2, and count the hole's own. They're only a rough guide to a shift, since a hole makes its atom's basin swell, and the border between two atoms of one element moves easily. So a species' gain of Bader electrons overstates what the hole draws from the slab, most of all where its atom is bonded to the surface. A bond here is a distance within about 0.4 Å of the sum of two covalent radii.", "scale": "The calculation gives only differences, so each functional is made to match one measured line of each element, which no shift depends on: O 1s at 539.9 eV in H2O gas (as given by Ozaki et al., 2016); C 1s at 290.84 eV in CH4 gas (as given by Wang and Chong, 2025); Hf 4f7/2 at 14.2 eV from the Fermi level in hafnium (as given by the X-Ray Data Booklet), with HSE06 made to match r²SCAN on HfCl4 gas instead. ", "known_errors": "Our lab check was on OH, water and small molecules on oxides, half of them on TiO₂. r²SCAN missed 14 measured shifts between two lines of one element in one sample by 0.30 eV on average, or 11% of their mean size (HSE06 by 0.31 eV and PBEsol by 0.29 eV), and by 1.1 at most, and had the right sign in 14 of the 14 of 0.2 eV or more. It missed 4 distances between lines of unlike elements by 0.34 eV on average, or 0.16% (HSE06 by 0.26 eV and PBEsol by 0.53 eV), and by 0.5 at most. That met our own marks. It had no case like this one, with such a species on this sort of substrate, so these values' errors may be larger. A transition metal's own line in a compound is less sure: r²SCAN missed 6 measured shifts of Ti, Cr, Fe and Co between gases by 0.45 eV on average, or 18% (HSE06 by 0.30 eV). The scale of Hf is set in a metallic crystal, and carries over to other materials less well. On such scales r²SCAN's binding energies of gases were off from measurements by -0.1 to +0.1 eV for Sn, -1.2 to -0.3 eV for Ti, -1.1 to -0.3 eV for Cr, +0.3 to +0.4 eV for Fe and +0.2 to +0.9 eV for Co (at most 0.3%), and no other element was tested. A distance between such a line and another element's has that error too, and shifts between like compounds should be surer. On the molecules by which we chose the PAW files, r²SCAN's shifts differed on average from those of all-electron PySCF, whose whole core relaxes, by 0.03 eV for O (2%; 8 molecules; 0.05 eV in the final-state part alone), 0.05 eV for C (1%; 10 molecules; 0.03 eV in the final-state part alone) and 0.04 eV for Hf (2%; 3 molecules; 0.25 eV in the final-state part alone). In tests on a few insulators and semiconductors, a line moved by 0.03 eV on average and 0.16 at most with the holes twice as far apart, at the same coverage (21 holes, in PBEsol); by 0.03 eV on average and 0.10 at most with a thicker slab (9 holes, in PBEsol); by 0.01 eV on average and 0.08 at most with a finer k-mesh (15 holes, in PBEsol); by 0.03 eV on average and 0.13 at most with a cutoff of 600 eV and exact projectors (9 holes, in r²SCAN). Between our thin slabs of one compound, the distance of the substrate's own lines from each other varies by up to about 0.4 eV (0.7 in SrTiO₃). No shift of a surface species from a free molecule was checked against measurements, and such a one also has the error of the face's vacuum level. The lines are for this coverage, and include the field of the species in the other cells. In three PBEsol tests outside metals, a quarter of the coverage moved a line by 0.14 to 0.37 eV, or 14 to 27% of the species' change to the vacuum level. A line also depends on its structure: bonds 0.02 Å shorter moved one molecule's Hf 4f by 0.22 eV.", "substrate": {"about": "Its own lines are of a hole on one atom near the clean slab's middle, which is only 6 Å under its outermost atoms, moved by their initial-state shifts to the mean of that element's atoms there.", "binding_energy_eV": {"Hf 4f7/2": {"r²SCAN": 20.53, "HSE06": 20.5, "PBEsol": 20.19}, "O 1s": {"r²SCAN": 534.35, "HSE06": 534.35, "PBEsol": 534.51}}, "standard_deviation_of_those_atoms'_levels_in_r²SCAN_eV": {"Hf": 0.2, "O": 0.3}, "electronic_permittivity_in_the_slab's_middle_in_r²SCAN": 4.4, "change_of_the_vacuum_level_from_the_clean_face's_in_r²SCAN_eV": -0.27}, "lines": [{"line": "O 1s", "atom": "O1", "which_is": "O in tBuCOOH, bonded to C, and to Hf of the surface", "atoms_like_it_with_itself": 1, "bond_lengths_ang": {"C": [1.24], "surface Hf": [2.28]}, "height_over_the_clean_face's_outermost_heavy_atom_ang": -1.3, "binding_energy_eV": {"r²SCAN": 537.09, "HSE06": 537.09, "PBEsol": 537.06}, "shifts": [{"from": "the substrate's own line", "eV": {"r²SCAN": 2.74, "HSE06": 2.74, "PBEsol": 2.55}, "initial-state_part_in_r²SCAN_eV": 1.59, "final-state_part_in_r²SCAN_eV": 1.15}, {"from": "free tBuCOOH's O bonded to C", "eV": {"r²SCAN": -0.75, "HSE06": -0.75, "PBEsol": -0.85}, "initial-state_part_in_r²SCAN_eV": 0.72, "final-state_part_in_r²SCAN_eV": -1.47}], "in_r²SCAN": {"bader_charge_without_and_with_the_hole_e": [-1.26, -0.73], "species'_gain_of_bader_electrons_with_the_hole": 0.14, "correction_for_the_hole's_images_already_included_eV": 2.74}}, {"line": "C 1s", "atom": "C2", "which_is": "C in tBuCOOH, bonded to 2 O and C", "atoms_like_it_with_itself": 1, "bond_lengths_ang": {"O": [1.24, 1.3], "C": [1.52]}, "height_over_the_clean_face's_outermost_heavy_atom_ang": -0.7, "doubt": "Its energy was slow to settle, probably as electrons drifted into a level that the hole pulls down. So every functional's value may include some or all of that transfer, and a measured line may be split, or lie higher. ", "binding_energy_eV": {"r²SCAN": 293.5, "HSE06": 293.92, "PBEsol": 293.34}, "shifts": [{"from": "free tBuCOOH's C bonded to 2 O and C", "eV": {"r²SCAN": -1.08, "HSE06": -0.91, "PBEsol": -1.17}, "initial-state_part_in_r²SCAN_eV": 0.65, "final-state_part_in_r²SCAN_eV": -1.73}], "in_r²SCAN": {"bader_charge_without_and_with_the_hole_e": [1.6, 0.46], "species'_gain_of_bader_electrons_with_the_hole": 0.3, "correction_for_the_hole's_images_already_included_eV": 2.69}}, {"line": "O 1s", "atom": "O3", "which_is": "O in tBuCOOH, bonded to H and C", "atoms_like_it_with_itself": 1, "bond_lengths_ang": {"H": [1.04], "C": [1.3]}, "hydrogen_bonds": ["donated to O, 1.51 Å from the H"], "height_over_the_clean_face's_outermost_heavy_atom_ang": -0.9, "binding_energy_eV": {"r²SCAN": 538.1, "HSE06": 538.12, "PBEsol": 538.02}, "shifts": [{"from": "the substrate's own line", "eV": {"r²SCAN": 3.75, "HSE06": 3.77, "PBEsol": 3.51}, "initial-state_part_in_r²SCAN_eV": 2.48, "final-state_part_in_r²SCAN_eV": 1.27}, {"from": "free tBuCOOH's O bonded to H and C", "eV": {"r²SCAN": -1.72, "HSE06": -1.71, "PBEsol": -1.81}, "initial-state_part_in_r²SCAN_eV": 0.0, "final-state_part_in_r²SCAN_eV": -1.72}], "in_r²SCAN": {"bader_charge_without_and_with_the_hole_e": [-1.24, -0.73], "species'_gain_of_bader_electrons_with_the_hole": 0.16, "correction_for_the_hole's_images_already_included_eV": 2.73}}, {"line": "C 1s", "atom": "C4", "which_is": "C in tBuCOOH, bonded to 3 H and C", "atoms_like_it_with_itself": 3, "bond_lengths_ang": {"H": [1.09, 1.09, 1.09], "C": [1.54]}, "height_over_the_clean_face's_outermost_heavy_atom_ang": -0.3, "binding_energy_eV": {"r²SCAN": 289.64, "HSE06": 289.7, "PBEsol": 289.55}, "shifts": [{"from": "free tBuCOOH's C bonded to 3 H and C", "eV": {"r²SCAN": -1.05, "HSE06": -1.02, "PBEsol": -1.15}, "initial-state_part_in_r²SCAN_eV": 0.18, "final-state_part_in_r²SCAN_eV": -1.23}], "in_r²SCAN": {"bader_charge_without_and_with_the_hole_e": [-0.02, -1.1], "species'_gain_of_bader_electrons_with_the_hole": 0.09, "range_of_the_like_atoms'_initial-state_shifts_from_this_one_eV": [-0.14, 0.09], "correction_for_the_hole's_images_already_included_eV": 2.87}}, {"line": "C 1s", "atom": "C5", "which_is": "C in tBuCOOH, bonded to 4 C", "atoms_like_it_with_itself": 1, "bond_lengths_ang": {"C": [1.52, 1.53, 1.53, 1.54]}, "height_over_the_clean_face's_outermost_heavy_atom_ang": 0.4, "binding_energy_eV": {"r²SCAN": 290.54, "HSE06": 290.66, "PBEsol": 290.57}, "shifts": [{"from": "free tBuCOOH's C bonded to 4 C", "eV": {"r²SCAN": -0.76, "HSE06": -0.73, "PBEsol": -0.84}, "initial-state_part_in_r²SCAN_eV": 0.28, "final-state_part_in_r²SCAN_eV": -1.04}], "in_r²SCAN": {"bader_charge_without_and_with_the_hole_e": [0.09, -1.02], "species'_gain_of_bader_electrons_with_the_hole": 0.1, "correction_for_the_hole's_images_already_included_eV": 2.96}}, {"line": "Hf 4f7/2", "atom": "Hf6", "which_is": "surface Hf bonded to 6 O, and to O of the species", "atoms_like_it_with_itself": 1, "bond_lengths_ang": {"O": [2.02, 2.06, 2.11, 2.13, 2.22, 2.25], "species O": [2.28]}, "height_over_the_clean_face's_outermost_heavy_atom_ang": -3.2, "binding_energy_eV": {"r²SCAN": 20.86, "HSE06": 20.85, "PBEsol": 20.5}, "shifts": [{"from": "the substrate's own line", "eV": {"r²SCAN": 0.34, "HSE06": 0.36, "PBEsol": 0.31}, "initial-state_part_in_r²SCAN_eV": 0.25, "final-state_part_in_r²SCAN_eV": 0.09}], "in_r²SCAN": {"bader_charge_without_and_with_the_hole_e": [2.65, 2.8], "correction_for_the_hole's_images_already_included_eV": 2.45}}], "agreement_of_the_functionals": {"shifts_whose_sign_they_agree_on": 8, "shifts_whose_sign_they_disagree_on": 0, "their_mean_span": "0.15 eV, or 10% of the shifts' mean size"}, "clean_face's_top_atoms'_binding_energies_in_r²SCAN_eV": ["O bonded to H and 2 Hf, 2.6 Å deep: 535.39", "O bonded to H and 2 Hf, 1.3 Å deep: 536.52", "Hf bonded to 6 O, 3.3 Å deep: 20.79", "O bonded to H and Hf, 1.5 Å deep: 535.20", "Hf bonded to 7 O, 3.3 Å deep: 20.74", "O bonded to 3 Hf, 3.4 Å deep: 534.43", "O bonded to 4 Hf, 3.5 Å deep: 533.94", "O bonded to 4 Hf, 3.2 Å deep: 534.44"], "structure": {"about": "In Å, with z along the outward normal. The atoms with lines are numbered, and the rest of the species and the slab's nearest atoms follow.", "cell_ang": [[11.045, 0.0, 0.0], [-0.301, 10.819, 0.0], [0.0, 0.0, 25.0]], "atoms": ["O1 0.00 0.00 0.00", "C2 1.03 0.23 0.65", "O3 2.16 -0.36 0.42", "C4 0.85 2.64 1.02", "C5 1.01 1.29 1.74", "Hf6 -0.54 -1.16 -1.88", "C -0.22 1.03 2.62", "C 2.28 1.27 2.58", "H -0.04 2.64 0.38", "H 1.72 2.87 0.41", "H 0.75 3.44 1.76", "H -0.30 1.82 3.37", "H -1.13 1.03 2.01", "H -0.16 0.08 3.14", "H 3.17 1.42 1.96", "H 2.24 2.07 3.32", "H 2.40 0.32 3.10", "H 2.03 -0.97 -0.41", "O 1.54 -1.62 -1.68", "O -1.48 -1.67 -3.59", "O 0.39 0.38 -2.89", "O -2.11 -1.58 -0.55", "O -1.93 0.55 -2.06", "O -0.18 -3.35 -2.28", "H -3.27 1.44 1.41", "H 4.56 -7.92 0.45", "O 3.63 -7.09 -1.33", "H -2.21 -2.52 -0.33", "O 5.22 -8.54 0.11", "O 0.12 -7.44 -2.34", "O -3.46 1.46 0.47", "O 4.13 -0.09 -2.07", "Hf 2.32 -0.25 -3.18", "Hf 2.06 -6.99 -2.57", "H -2.76 3.84 1.79", "Hf 2.00 -3.57 -2.40", "O 3.87 -3.52 -1.28", "H -5.74 -1.36 0.27", "O -2.26 -6.85 -1.29", "Hf -3.55 -0.02 -1.06", "O 1.30 -5.31 -1.51", "Hf -0.78 -3.40 -4.38"]}, "run_times": ["the ground state of a slab in VASP, in PBEsol and then r²SCAN and then HSE06, with its answer to a field (122 atoms): 1,668 s on 16 vCPUs (AMD EPYC).", "a core hole of a slab in VASP, in PBEsol and then r²SCAN and then HSE06, 6 runs (122 atoms): 1,626 to 1,994 s each on 16 vCPUs (AMD EPYC, Intel Xeon)."]}